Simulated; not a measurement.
{"title": "Co-reactant's ligand exchange, on α-cristobalite SiO₂(101) with 4.9 single silanols per nm²: first W(NtBu)₂(NMe₂)₂ binds at O–H and loses NMe₂ as HNMe₂; and in this step H₂O₂ replaces the grafted group's NMe₂ with OOH, releasing HNMe₂", "sort": "co-reactant's ligand exchange", "process": "Steps of this sort occur in a co-reactant's half-cycle of atomic layer deposition. These molecules and this surface are one of many combinations that were calculated for comparison, and need not be a working process.", "equation": "O–W(NtBu)₂(NMe₂)* + H₂O₂ → O–W(NtBu)₂(OOH)* + HNMe₂", "notation": "A star marks what is bound to the surface. The atoms before a grafted atom count the surface's hydrogens that its ligands have taken, and it may be bonded to more. NtBu is tert-butylimido and NMe₂ is dimethylamido.", "surface": "α-cristobalite SiO₂(101) with 4.9 single silanols per nm², carrying the product of O–H* + W(NtBu)₂(NMe₂)₂ → O–W(NtBu)₂(NMe₂)* + HNMe₂. Its W atom is bonded to one O of the face's own", "molecules": ["W(NtBu)₂(NMe₂)₂, bis(tert-butylimido)bis(dimethylamido)tungsten (BTBMW)", "H₂O₂, hydrogen peroxide", "HNMe₂, dimethylamine"], "series": [{"series": "on α-cristobalite SiO₂(101) with 4.9 single silanols per nm²: first W(NtBu)₂(NMe₂)₂ binds at O–H and loses NMe₂ as HNMe₂; and in this step HY replaces the grafted group's NMe₂ with Y, releasing HNMe₂", "what_changes": "the molecule HY", "here": "H₂O₂"}], "method": {"slab": "The slab was cut from the bulk crystal, with two sheets of tetrahedra. Its lowest layers are held at the bulk's places, and their cut bonds are capped with H. Its top was annealed with the learned potential PET-MAD-S 1.6, and r²SCAN+rVV10 then chose among several forms. The cell has r²SCAN+rVV10's own lattice constants. For this record DFT relaxed all but the 40 held atoms of the slab's 149 (WSi₃₂C₁₀H₃₉N₃O₆₄), in a periodic cell of 12.86 by 12.86 Å at 99° (1.63 nm²) that is 27.5 Å high. Any DFT that went into making the slab beforehand, as for its lattice constants, was done in our DFT code, another plane-wave PAW code.", "dft": "Plane-wave PAW DFT in VASP 6.6.1, with a cutoff of 500 eV, the Γ point alone, Gaussian smearing of 0.01 eV and a dipole correction. Each gas is one molecule in a box, at the same cutoff. The PAW datasets are VASP's C_GW_new, H_GW, N_GW_new, O_GW_new, Si and W_sv_GW, whose projectors are applied in real space on slabs. Structures were converged on r²SCAN+rVV10's own forces, to 0.03 eV/Å unless a doubt says otherwise, by our optimiser, in which a learned potential only chooses the next point. Each energy is then a single point from a fresh start, with its total moment held at a whole number. Where a closed shell on a slab had orbitals that polarise easily, or a narrow gap, a start with opposed moments was tried too, and a triplet if that won, if the gap was narrow or, in r²SCAN+rVV10, if one atom had filled and empty levels close together. A molecule with a small gap was tried at other total moments. Other methods began from r²SCAN+rVV10's moments, and on a slab kept an open shell's total. The lowest state is given, and that search can miss a lower one. The values in HSE06-D3(BJ), rev-vdW-DF2 and RPBE are such single points on r²SCAN+rVV10's structures, and not those methods' own minima or saddles. RPBE has no dispersion term, so can put a state that dispersion binds, as it does a large adsorbed molecule, far too high. Short launches in RPBE start each run, seed its spins, and print the charges of r²SCAN+rVV10's orbitals, which they then hold still. Their energies and forces, of which VASP can warn, aren't used.", "search": "Paths were searched with the potential PET-MAD (PET-MAD-S 1.6, learned from r²SCAN without spin), with D3(BJ) added. From 3 choices of reacting atoms it relaxed 214 poses with the bonds half made, tried to climb from 32 of them to saddles, and drove the bonds from 20 other starts, and found 48 paths, repeats included. The choices were of these sorts: at the grafted W, with the molecule's hydrogen going straight to the NMe₂; at the grafted W, with the molecule's proton passed on by an OH bonded to one Si. A second learned potential made 173 further searches for saddles and relaxed 200 poses of the adsorbed gas. 8 of the lowest paths were then tried in DFT. The record gives one that runs downhill from the gas if there is one, and otherwise the lowest, preferring those without side reactions. Each saddle has a negative curvature in DFT, and was followed down on both sides. A lower path, or another reaction altogether, may exist. Any barrier between the gas and the path's start wasn't searched for in DFT.", "zero_point_terms": "They are harmonic, from the vibrations of 20 atoms at and around the reacting bonds, with all the others held. Each is for r²SCAN+rVV10's own states, and needn't suit a method whose value is between others. DFT's are from central differences of 0.03 Å, which soften the turning of an X–H, so that a free H₂'s or HF's reads up to about 200i cm⁻¹. "}, "known_errors": ["This sort of step missed our check against measurements. Against 4 measured apparent activation energies, of silanes with silica's OH and of water with Al–CH₃, with zero-point terms added, r²SCAN+rVV10 was off by 0.27 eV on average (31% of their mean size), and too low in 2. On the same structures the error was 0.26 eV (30%) in HSE06-D3(BJ), 0.28 eV (33%) in rev-vdW-DF2, 0.48 eV (56%) in RPBE. Of 5 differences over 0.3 eV between those cases, r²SCAN+rVV10 had the right sign in 3, and was off by 0.45 eV (55%) on average. One reference was measured in supercritical CO₂, and one is our slope through two measured rates. No barrier of a metal precursor, or on a nitride, was checked. As a rough test of energies, one molecule's ligand exchanges in r²SCAN+rVV10 released this share of a whole cycle's measured heat, which includes the film's condensation: 72% for Al₂O₃. These checks, and any counts of repeated searches, are from calculations in our DFT code, another code. On our DFT code's structures for 81 cases, VASP's barriers and energies differed from that code's by a mean 0.016 eV in r²SCAN+rVV10 (1.4% of their mean size), by 0.009 eV or less in HSE06-D3(BJ) and RPBE (under 1%), and by 0.031 eV in rev-vdW-DF2 (3%). In the 38 quickest of 64 cases that were repeated whole, r²SCAN+rVV10's values differed by a median 0.013 eV (1%). But three of those searches ended with another path or site, and had values up to fourfold, or 1.5 eV, apart.", "In 97 random steps of this kind, searched with one potential, a second search with twice the tries found a path more than 0.1 eV lower, or one with no barrier, in 16, where barriers averaged 0.9 eV. Three slower ones hadn't ended, and neither search can find a mechanism that wasn't among its routes.", "In our DFT code, a finer k-mesh moved barriers and reaction energies by under 0.01 eV on average (under 1%), and by 0.17 eV at most.", "Energies are electronic ones, extrapolated to no smearing, with no zero-point, thermal or entropy terms and no spin–orbit coupling. They hold for this slab and coverage, and the slab's size wasn't varied for this case."], "reacting_bonds": {"site_and_mechanism": "at the grafted W, with the molecule's proton passed on by an OH bonded to one Si", "bonds_to_form": ["W112–O150", "H152–O106", "H109–N142"], "bonds_to_break": ["O150–H152", "O106–H109"], "bonds_free_to_break_or_stay": ["W112–N142"]}, "outcome": "One saddle was found on the path. The path's largest rise is from the path's end to the products apart.", "values": [{"quantity": "barrier", "definition": "The energy of the saddle less that of the adsorbed complex. The path itself starts 0.24 eV above the latter, and no barrier between those two was calculated.", "eV": {"r²SCAN+rVV10": 0.46, "HSE06-D3(BJ)": 0.66, "rev-vdW-DF2": 0.52, "RPBE": 0.92}, "agreement": "The slab's 3 methods with dispersion span 0.20 eV, or 43% of r²SCAN+rVV10's value.", "zero_point_term_to_add_eV": {"r²SCAN+rVV10": -0.08}}, {"quantity": "saddle's energy from the gas", "definition": "The energy of the saddle less that of the reactants apart. It's negative where the saddle lies below the gas's level.", "eV": {"r²SCAN+rVV10": -0.34, "HSE06-D3(BJ)": -0.07, "rev-vdW-DF2": -0.21, "RPBE": 0.71}, "agreement": "The slab's 3 methods with dispersion agree on the sign, and span 0.27 eV, or 79% of r²SCAN+rVV10's value. RPBE, without dispersion, has the opposite sign to r²SCAN+rVV10.", "zero_point_term_to_add_eV": {"r²SCAN+rVV10": 0.0}}, {"quantity": "reverse barrier", "definition": "The energy of the saddle less that of the path's end.", "eV": {"r²SCAN+rVV10": 0.76, "HSE06-D3(BJ)": 0.77, "rev-vdW-DF2": 0.74, "RPBE": 0.88}, "agreement": "The slab's 3 methods with dispersion span 0.03 eV, or 4% of r²SCAN+rVV10's value.", "zero_point_term_to_add_eV": {"r²SCAN+rVV10": -0.18}}, {"quantity": "largest rise", "definition": "Each method's own largest rise from one state to a later one, between the reactants and the products, among the states that it calculated. In r²SCAN+rVV10 it's from the path's end to the products apart.", "eV": {"r²SCAN+rVV10": 1.01, "HSE06-D3(BJ)": 0.93, "rev-vdW-DF2": 0.96, "RPBE": 0.92}, "agreement": "The slab's 3 methods with dispersion span 0.08 eV, or 8% of r²SCAN+rVV10's value.", "zero_point_term_to_add_eV": {"r²SCAN+rVV10": -0.14}}, {"quantity": "adsorption energy", "definition": "The energy of the adsorbed complex less that of the reactants apart. It's negative where the gas binds, before it reacts. Only places near the reacting sites were searched.", "eV": {"r²SCAN+rVV10": -0.8, "HSE06-D3(BJ)": -0.73, "rev-vdW-DF2": -0.73, "RPBE": -0.2}, "agreement": "The slab's 3 methods with dispersion agree on the sign, and span 0.07 eV, or 9% of r²SCAN+rVV10's value. RPBE, without dispersion, has the same sign as r²SCAN+rVV10.", "zero_point_term_to_add_eV": {"r²SCAN+rVV10": 0.07}}, {"quantity": "reaction energy", "definition": "The energy of the products apart less that of the reactants apart. It's negative where the step releases energy. The surface after was relaxed from this path's end, and may not be in its lowest form.", "eV": {"r²SCAN+rVV10": -0.09, "HSE06-D3(BJ)": 0.1, "rev-vdW-DF2": 0.0, "RPBE": -0.16}, "agreement": "The slab's 3 methods with dispersion disagree on the sign, and span 0.19 eV. RPBE, without dispersion, has the same sign as r²SCAN+rVV10.", "zero_point_term_to_add_eV": {"r²SCAN+rVV10": 0.03}}, {"quantity": "reaction energy to the lowest product found", "definition": "The same equation's energy, to the lowest product of a separate search over sites and conformers, which a learned potential proposed and DFT relaxed. No path to that product was calculated. This case's series take this value. Its route or site, before it relaxed: at the grafted W, with the molecule's proton passed on by an OH bonded to one Si. In it O106 is bonded to H152 and Si82; W112 is bonded to N117, N131, O98, O150 and O151; O150 is bonded to O151 and W112; H152 is bonded to O106.", "eV": {"r²SCAN+rVV10": -0.26, "HSE06-D3(BJ)": -0.05, "rev-vdW-DF2": -0.17, "RPBE": -0.29}, "agreement": "The slab's 3 methods with dispersion agree on the sign, and span 0.21 eV, or 81% of r²SCAN+rVV10's value. RPBE, without dispersion, has the same sign as r²SCAN+rVV10."}, {"quantity": "reaction energy before anything leaves", "definition": "The energy of the path's end less that of the reactants apart.", "eV": {"r²SCAN+rVV10": -1.1, "HSE06-D3(BJ)": -0.84, "rev-vdW-DF2": -0.96, "RPBE": -0.16}, "agreement": "The slab's 3 methods with dispersion agree on the sign, and span 0.26 eV, or 24% of r²SCAN+rVV10's value. RPBE, without dispersion, has the same sign as r²SCAN+rVV10.", "zero_point_term_to_add_eV": {"r²SCAN+rVV10": 0.17}}, {"quantity": "desorption energy of what leaves", "definition": "The energy of the products apart less that of the path's end. It includes the surface's relaxation afterwards, and no barrier to it was searched for.", "eV": {"r²SCAN+rVV10": 1.01, "HSE06-D3(BJ)": 0.93, "rev-vdW-DF2": 0.96, "RPBE": 0.01}, "agreement": "The slab's 3 methods with dispersion agree on the sign, and span 0.08 eV, or 8% of r²SCAN+rVV10's value.", "zero_point_term_to_add_eV": {"r²SCAN+rVV10": -0.14}}], "rate_constants": {"about": "log₁₀ of rates in s⁻¹ over one saddle at one site, by harmonic transition-state theory. Each takes its method's energies, and r²SCAN+rVV10's quantum vibrations of the atoms that the zero-point terms cover, with those under 50 cm⁻¹ raised to that. The spread is that of the methods with dispersion. It isn't the whole error, since tunnelling, other paths, anharmonic motion and the other atoms' entropy are left out. None is given where a barrier is too low for the theory, or from a molecule that the method binds by under 3kT. They haven't been checked against measurements, and aren't rates of growth or etching.", "tables": [{"of": "From the gas over the saddle. It's for a free site and an ideal gas at 1 Torr, and holds while adsorbed molecules mostly desorb again. None is given where they would mostly fill the site. The products lie above this saddle, so the whole step can be far slower.", "rates": [{"celsius": 100, "log10_per_second": {"r²SCAN+rVV10": 4.8, "HSE06-D3(BJ)": 1.1, "rev-vdW-DF2": 3.1, "RPBE": -9.5}, "spread_in_decades": 3.7}, {"celsius": 200, "log10_per_second": {"r²SCAN+rVV10": 3.7, "HSE06-D3(BJ)": 0.8, "rev-vdW-DF2": 2.4, "RPBE": -7.5}, "spread_in_decades": 2.9}, {"celsius": 300, "log10_per_second": {"r²SCAN+rVV10": 3.1, "HSE06-D3(BJ)": 0.6, "rev-vdW-DF2": 1.9, "RPBE": -6.2}, "spread_in_decades": 2.5}, {"celsius": 400, "log10_per_second": {"r²SCAN+rVV10": 2.6, "HSE06-D3(BJ)": 0.5, "rev-vdW-DF2": 1.6, "RPBE": -5.3}, "spread_in_decades": 2.1}]}, {"of": "From the adsorbed complex over the saddle. The molecule can desorb instead, so this doesn't rank gases by how readily they react. The products lie above this saddle, so the whole step can be far slower.", "rates": [{"celsius": 100, "log10_per_second": {"r²SCAN+rVV10": 6.7, "HSE06-D3(BJ)": 3.9, "rev-vdW-DF2": 5.9, "RPBE": 0.5}, "spread_in_decades": 2.8}, {"celsius": 200, "log10_per_second": {"r²SCAN+rVV10": 7.7, "HSE06-D3(BJ)": 5.6, "rev-vdW-DF2": 7.1, "RPBE": 2.8}, "spread_in_decades": 2.1}, {"celsius": 300, "log10_per_second": {"r²SCAN+rVV10": 8.4, "HSE06-D3(BJ)": 6.6, "rev-vdW-DF2": 7.9, "RPBE": null}, "spread_in_decades": 1.8}, {"celsius": 400, "log10_per_second": {"r²SCAN+rVV10": 8.9, "HSE06-D3(BJ)": 7.4, "rev-vdW-DF2": 8.5, "RPBE": null}, "spread_in_decades": 1.5}]}, {"of": "Backwards from the path's end over the saddle. The molecule can desorb instead, so this doesn't rank gases by how readily they react.", "rates": [{"celsius": 100, "log10_per_second": {"r²SCAN+rVV10": 4.9, "HSE06-D3(BJ)": 4.7, "rev-vdW-DF2": 5.1, "RPBE": null}, "spread_in_decades": 0.4}, {"celsius": 200, "log10_per_second": {"r²SCAN+rVV10": 6.6, "HSE06-D3(BJ)": 6.4, "rev-vdW-DF2": 6.8, "RPBE": null}, "spread_in_decades": 0.4}, {"celsius": 300, "log10_per_second": {"r²SCAN+rVV10": 7.7, "HSE06-D3(BJ)": 7.6, "rev-vdW-DF2": 7.9, "RPBE": null}, "spread_in_decades": 0.3}, {"celsius": 400, "log10_per_second": {"r²SCAN+rVV10": 8.5, "HSE06-D3(BJ)": 8.4, "rev-vdW-DF2": 8.6, "RPBE": null}, "spread_in_decades": 0.2}]}]}, "notes": ["HSE06-D3(BJ)'s exact exchange is on VASP's coarser grid (PRECFOCK = Fast). "], "states": {"about": "All of these are r²SCAN+rVV10's, unless a key names another method. An atom's number is its place in the cell, and a bonded neighbour is any atom within about 1.3 times the sum of the covalent radii, which at a saddle can be a mere contact. Energies count from the surface before the step, with any arriving gas far away. An imaginary wavenumber is from DFT's curvature along a direction that the optimiser's model gave, so its size is roughly a lower limit. Stiff vibrations are the harmonic ones above 1300 cm⁻¹, of the atoms around the reacting bonds alone. A slab's gap and edges are those of the whole thin slab at its k-points, surface states and underside included, so they aren't the material's own. Where a molecule has no bound empty level, its LUMO is a state of its box. The dipole is the whole cell's, and is positive where its positive end is on top. Bader's charges are from VASP's smooth valence density, in basins that critic2 found, and in tests lay up to 0.23 e from those of our DFT code (about 6% of Si's, and 10% of H's). ", "in_order": [{"state": "the surface before the step", "is": "a minimum", "lengths_Å": {"H109–N142": 3.39, "O106–H109": 1.0, "W112–N142": 1.94}, "bonded_neighbours_Å": {"O106": "H109 1.00, Si82 1.62", "H109": "O106 1.00", "W112": "N117 1.75, N131 1.79, N142 1.94, O98 1.91", "N142": "C143 1.45, C141 1.46, W112 1.94"}, "bader_charges_e": {"O106": -1.5, "H109": 0.66, "W112": 2.5, "N142": -1.24}, "gap_eV": {"r²SCAN+rVV10": 4.19, "HSE06-D3(BJ)": 5.08}, "band_edges_from_the_vacuum_eV": {"r²SCAN+rVV10": {"highest_filled": -5.58, "lowest_empty": -1.39}, "HSE06-D3(BJ)": {"highest_filled": -6.15, "lowest_empty": -1.07}}, "dipole_e_Å": 0.42}, {"state": "the arriving gas", "is": "a molecule of H₂O₂", "lengths_Å": {"O150–H152": 0.97}, "stiff_vibrations_per_cm": [1327, 1430, 3727, 3729], "bonded_neighbours_Å": {"O150": "H152 0.97, O151 1.45", "H152": "O150 0.97"}, "bader_charges_e": {"O150": -0.61, "H152": 0.61}, "homo_lumo_gap_eV": {"r²SCAN+rVV10": 5.93, "HSE06-D3(BJ)": 7.35}}, {"state": "the adsorbed complex", "is": "a minimum off the path, the lowest that was found with the gas whole, which may lie at another site", "energy_eV": -0.8, "lengths_Å": {"O150–H152": 1.01, "H152–O106": 1.58, "O151–H111": 1.72}, "bonded_neighbours_Å": {"O106": "H109 1.00, Si82 1.62", "H111": "O108 0.98", "O150": "H152 1.01, O151 1.46", "O151": "H153 0.97, O150 1.46", "H152": "O150 1.01"}, "bader_charges_e": {"O106": -1.5, "H111": 0.69, "O150": -0.66, "O151": -0.68, "H152": 0.67, "sum over the atoms from the gas": -0.01}, "gap_eV": {"r²SCAN+rVV10": 4.12, "HSE06-D3(BJ)": 5.01}, "dipole_e_Å": 0.65}, {"state": "the path's start", "is": "a minimum", "energy_eV": -0.56, "lengths_Å": {"W112–O150": 2.5, "H152–O106": 1.76, "H109–N142": 2.5, "O150–H152": 0.98, "O106–H109": 0.97, "W112–N142": 1.97}}, {"state": "the saddle", "is": "a saddle", "energy_eV": -0.34, "lengths_Å": {"W112–O150": 2.41, "H152–O106": 1.51, "H109–N142": 1.34, "O150–H152": 1.02, "O106–H109": 1.18, "W112–N142": 2.09}, "angles_deg": {"H152–O150–W112": 111, "N142–W112–O150": 76, "O150–H152–O106": 153, "H109–O106–H152": 81, "O106–H109–N142": 166, "W112–N142–H109": 104}, "imaginary_wavenumber_per_cm": 794, "bonded_neighbours_Å": {"O106": "H109 1.18, Si82 1.60", "H109": "O106 1.18, N142 1.34", "W112": "N131 1.76, N117 1.78, N142 2.09, O98 1.89, O150 2.41", "N142": "H109 1.34, C143 1.48, C141 1.48, W112 2.09", "O150": "H152 1.02, O151 1.45, W112 2.41", "H152": "O150 1.02"}, "bader_charges_e": {"O106": -1.48, "H109": 0.59, "W112": 2.54, "N142": -1.23, "O150": -0.71, "H152": 0.69}, "gap_eV": {"r²SCAN+rVV10": 3.78, "HSE06-D3(BJ)": 4.71}, "dipole_e_Å": 0.8}, {"state": "the path's end", "is": "a minimum", "energy_eV": -1.1, "lengths_Å": {"W112–O150": 2.13, "H152–O106": 0.99, "H109–N142": 1.02, "O150–H152": 1.63, "O106–H109": 3.4, "W112–N142": 2.19}, "bonded_neighbours_Å": {"O106": "H152 0.99, Si82 1.61", "H109": "N142 1.02", "W112": "N117 1.76, N131 1.77, N142 2.19, O98 1.93, O150 2.13", "N142": "H109 1.02, C141 1.47, C143 1.48, W112 2.19", "O150": "O151 1.47, W112 2.13", "H152": "O106 0.99"}, "bader_charges_e": {"O106": -1.55, "H109": 0.5, "W112": 2.54, "N142": -1.21, "O150": -0.63, "H152": 0.72}, "gap_eV": {"r²SCAN+rVV10": 3.97, "HSE06-D3(BJ)": 4.95}, "dipole_e_Å": 1.22}, {"state": "the surface after the step", "is": "a minimum", "lengths_Å": {"W112–O150": 1.96, "H152–O106": 0.96, "O150–H152": 2.46}, "stiff_vibrations_per_cm": [1309, 3648, 3840], "bonded_neighbours_Å": {"O106": "H152 0.96, Si82 1.63", "W112": "N117 1.74, N131 1.77, O98 1.90, O150 1.96, O151 2.51", "O150": "O151 1.48, W112 1.96", "H152": "O106 0.96"}, "bader_charges_e": {"O106": -1.46, "W112": 2.56, "O150": -0.54, "H152": 0.66}, "gap_eV": {"r²SCAN+rVV10": 3.82, "HSE06-D3(BJ)": 4.98}, "band_edges_from_the_vacuum_eV": {"r²SCAN+rVV10": {"highest_filled": -5.99, "lowest_empty": -2.17}, "HSE06-D3(BJ)": {"highest_filled": -6.58, "lowest_empty": -1.61}}, "dipole_e_Å": 0.5, "other_bonds_since_the_reactants": "W112–O151 formed"}, {"state": "the leaving gas", "is": "a molecule of C₂H₇N", "lengths_Å": {"H109–N142": 1.01}, "bonded_neighbours_Å": {"H109": "N142 1.01", "N142": "H109 1.01, C141 1.45, C143 1.45"}, "bader_charges_e": {"H109": 0.4, "N142": -1.14}, "homo_lumo_gap_eV": {"r²SCAN+rVV10": 5.13, "HSE06-D3(BJ)": 5.61}}]}, "structures": {"about": "Positions in Å of the reacting groups and the atoms that hold them, with the vacuum along +z. The slab is periodic in its plane, so two bonded atoms may be printed a cell apart. The minima and saddles are r²SCAN+rVV10's.", "the path's start": "Si82 3.41 2.82 12.78; O98 3.64 -1.52 13.88; O106 3.21 2.22 14.29; H109 3.95 1.75 14.70; W112 3.36 -1.49 15.80; N117 1.75 -2.11 16.31; N131 4.59 -2.57 16.43; C141 2.95 1.09 17.39; N142 3.86 0.21 16.67; C143 5.24 0.48 17.04; H144 1.91 0.84 17.18; H145 3.12 2.14 17.10; H146 3.11 1.01 18.47; H147 5.43 0.22 18.09; H148 5.46 1.55 16.92; H149 5.94 -0.08 16.41; O150 1.72 0.10 14.77; O151 0.49 0.06 15.53; H152 1.99 1.04 14.77; H153 0.70 -0.85 15.96", "the saddle": "Si82 3.43 2.76 12.87; O98 3.59 -1.49 13.81; O106 3.21 2.18 14.34; H109 3.73 1.51 15.17; W112 3.48 -1.18 15.67; N117 2.01 -1.86 16.42; N131 4.85 -2.05 16.33; C141 3.25 1.41 17.31; N142 4.02 0.76 16.24; C143 5.46 0.99 16.46; H144 2.18 1.31 17.13; H145 3.49 2.48 17.34; H146 3.49 0.98 18.29; H147 5.78 0.57 17.42; H148 5.65 2.07 16.46; H149 6.05 0.53 15.67; O150 1.76 0.21 14.72; O151 0.66 0.38 15.66; H152 2.11 1.16 14.56; H153 0.80 -0.48 16.13", "the path's end": "Si82 3.42 2.84 12.82; O98 3.56 -1.65 13.97; O106 3.35 2.26 14.32; H109 2.30 0.58 17.08; W112 3.01 -1.57 15.81; N117 1.47 -2.38 16.13; N131 4.29 -2.52 16.56; C141 2.83 -0.45 18.75; N142 3.07 -0.03 17.36; C143 4.34 0.72 17.22; H144 1.84 -0.90 18.82; H145 2.89 0.41 19.42; H146 3.57 -1.19 19.04; H147 5.17 0.07 17.50; H148 4.33 1.60 17.87; H149 4.46 1.06 16.19; O150 2.02 0.11 14.95; O151 0.85 0.44 15.76; H152 2.76 1.49 14.50; H153 0.46 -0.46 15.84"}, "run_times": ["search for the lowest product with the learned potential PET-MAD and D3(BJ), 2 runs (153 to 159 atoms): 732 to 1,139 s each on 16 vCPUs (AMD EPYC).", "first guesses at the step's saddles with the learned potential PET-MAD and D3(BJ), 2 runs (153 to 159 atoms): 1,074 to 1,151 s each on 16 vCPUs (AMD EPYC).", "relaxations with a learned potential, and not DFT, 3 runs (143 to 153 atoms): 31 to 53 s each on one shared H100.", "checks of the proposed structures with the learned potential PET-MAD and D3(BJ), 3 runs (153 to 159 atoms): 74 to 722 s each on 8 vCPUs (AMD EPYC, Intel Xeon).", "r²SCAN+rVV10 relaxation in VASP, with the learned potential PET-MAD choosing the steps (112 atoms): 765 s on 16 vCPUs (AMD EPYC).", "r²SCAN+rVV10 single point in VASP, after a rough start in RPBE, 19 runs (112 to 153 atoms): 283 to 1,825 s each on 32 vCPUs (AMD EPYC, Intel Xeon).", "r²SCAN+rVV10 relaxation of a molecule in VASP, with the learned potential PET-MAD choosing the steps, 6 runs (4 to 47 atoms): 175 to 4,562 s each on 8 vCPUs (AMD EPYC, Intel Xeon).", "r²SCAN+rVV10 single point of a molecule in VASP, after a rough start in RPBE, 4 runs (4 to 47 atoms): 128 to 547 s each on 8 vCPUs (AMD EPYC).", "r²SCAN+rVV10 relaxation in VASP, with the learned potential PET-MAD choosing the steps, 15 runs (143 to 153 atoms): 587 to 2,494 s each on 32 vCPUs (AMD EPYC, Intel Xeon).", "search for the step's paths with the learned potential PET-MAD and D3(BJ) (153 atoms): 9,233 s on 16 vCPUs (AMD EPYC).", "searches for saddles and their ends with a learned potential, and not DFT, 3 runs (153 atoms): 33 to 430 s each on one shared H100.", "turning groups about their bonds, with no energies: 5 s on 4 vCPUs (AMD EPYC).", "r²SCAN+rVV10 search for saddles and their ends in VASP, with the learned potential PET-MAD choosing the steps (153 atoms): 19,499 s on 32 vCPUs (Intel Xeon).", "rev-vdW-DF2 single point in VASP, after a rough start in RPBE, 6 runs (143 to 153 atoms): 852 to 1,122 s each on 16 vCPUs (AMD EPYC, Intel Xeon).", "RPBE single point in VASP, after a rough start in RPBE, 6 runs (143 to 153 atoms): 471 to 697 s each on 16 vCPUs (AMD EPYC, Intel Xeon).", "HSE06-D3(BJ) single point in VASP, after a rough start in RPBE, 6 runs (143 to 153 atoms): 2,630 to 4,476 s each on 32 vCPUs (AMD EPYC).", "rev-vdW-DF2 single point of a molecule in VASP, after a rough start in RPBE, 2 runs (4 to 10 atoms): 38 to 44 s each on 8 vCPUs (Intel Xeon).", "RPBE single point of a molecule in VASP, after a rough start in RPBE, 2 runs (4 to 10 atoms): 16 to 24 s each on 8 vCPUs (Intel Xeon).", "HSE06-D3(BJ) single point of a molecule in VASP, after a rough start in RPBE, 2 runs (4 to 10 atoms): 27 to 53 s each on 8 vCPUs (AMD EPYC, Intel Xeon).", "r²SCAN+rVV10 force constants by finite differences in VASP, 5 runs (143 to 153 atoms): 8,338 to 25,584 s each on 32 vCPUs (AMD EPYC, Intel Xeon).", "r²SCAN+rVV10 force constants by finite differences in VASP, 2 runs (4 to 10 atoms): 717 to 2,309 s each on 8 vCPUs (AMD EPYC)."]}